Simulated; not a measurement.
{"formula": "Mg7Si2O8(OH)6", "space_group": "P6_3", "property": "orbital make-up of the electronic states", "method": {"name": "r²SCAN, with Löwdin's projections of the states", "program": "our DFT code", "known_error": "In our tests on 61 crystals, our DFT code and VASP agreed within 0.05 eV on a centre and 1 point on a share nine times in ten, but another choice of orbitals often changes a share by 10 to 60% of itself, and typically moves a centre by 0.1 eV, or by 0.3 for an early metal's d and 0.7 for a metal's p."}, "notes": ["Our DFT code projects the states on free atoms' orbitals, made orthogonal by Löwdin's method, and our own script averages over energy, so counts and shares are approximate.", "A shell's centre is the mean energy of the middle 80% of its filled states, over all its element's atoms, and its marks are the means around their 10% and 90% points. Its count includes its share of the bonds, so a formally empty shell has one too.", "What a shell has below the lowest energy that is counted, as in the 2s bands of N, O and F, is left out, so its count can be short.", "Energies are from the valence-band top, and states are counted down to −12 eV. A shell may have gaps between its marks, so its centre is a mean and needn't be a level. Weight in a distant band can pull a mark far out, and the centre too.", "The shares of the highest filled and the lowest empty state are means over any states that are degenerate with them. Those within 0.3 eV can differ, since a flatter band nearby can outweigh that state.", "The remaining notes are on the crystal's structure and ground state.", "The measured crystal that matches it was made under high pressure, and may be only metastable at normal pressure.", "The gap in r²SCAN is typically 20 to 30% too narrow, by our tests."], "caution": "Some of these results are doubtful; see the notes after them.", "structure": {"cell": {"a": 7.841, "c": 9.557}, "sites": [["Mg", "2b", "1/3", "2/3", 0], ["Mg", "6c", 0.0207, 0.2442, 0.9896], ["Mg", "6c", 0.0833, 0.4555, 0.7174], ["H", "6c", 0.0271, 0.6772, 0.8651], ["H", "6c", 0.1665, 0.4567, 0.1963], ["Si", "2a", 0, 0, 0.2004], ["Si", "2b", "1/3", "2/3", 0.4284], ["O", "2a", 0, 0, 0.37], ["O", "2b", "1/3", "2/3", 0.6023], ["O", "6c", 0.0277, 0.2011, 0.6256], ["O", "6c", 0.0984, 0.476, 0.118], ["O", "6c", 0.16, 0.708, 0.3696], ["O", "6c", 0.1684, 0.7309, 0.8625]], "relaxed_in": "r²SCAN", "starting_structure": "a measured one from the Crystallography Open Database"}, "values": {"filled_shells": {"H 1s": {"electrons_per_atom": 0.3, "centre_eV": -5.29, "lower_mark_eV": -6.2, "upper_mark_eV": -3.6}, "Si 3p": {"electrons_per_atom": 0.9, "centre_eV": -3.58, "lower_mark_eV": -4.9, "upper_mark_eV": -2.0}, "O 2p": {"electrons_per_atom": 5.3, "centre_eV": -2.23, "lower_mark_eV": -5.2, "upper_mark_eV": -0.5}}, "shares_within_0.3_eV_of_the_valence_band_top_percent": {"O 2p": 98, "the rest": 2}, "shares_within_0.3_eV_of_the_conduction_band_bottom_percent": {"H 1s": 13, "O 2p": 4, "Si 3p": 1, "the rest": 82}, "shares_of_the_highest_filled_state_percent": {"O 2p": 98, "the rest": 1}, "shares_of_the_lowest_empty_state_percent": {"H 1s": 13, "O 2p": 2, "Si 3p": 1, "the rest": 85}}, "ground_state": {"method": "r²SCAN", "program": "our DFT code", "energy_above_hull_meV_per_atom": 0, "magnetic_order": "none"}, "notes_on_the_results": {"notes": ["The rest of the states lies in shells that aren't named, such as most elements' outer s, or in no orbital, as between the atoms. At the conduction-band bottom it is so large that the named shells are a poor description. Most metals' empty p shells aren't projected on, so their neighbours' counts and shares take in part of that weight."]}, "run_times": {"this_property": ["Our DFT code, r²SCAN single point with density of states (58 atoms, 48 k-points, 384-point k-mesh for the density of states): 75 s on 16 vCPUs (AMD EPYC)."]}}